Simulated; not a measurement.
{"material": "amorphous SiO₂/largely crystalline HfO₂ with an oxide layer of 75% V and 25% La", "family": "dipole layers between amorphous silica and largely crystalline hafnia", "design": {"dopant": "La", "codopant": "V", "share": 75}, "added_cations_1e14_per_cm2": {"La": 1.81, "V": 5.44}, "method": "Learned potentials made this structure. NEP89 quenched the two films, and PET-MAD relaxed them, and then, with every mass set to 25 u, melted the middle of the stack at 5000 K, held it at 3200 K for 4.5 ps, cooled it to 1400 K in 9 ps and then to 100 K, and relaxed it. r²SCAN at 500 eV (PAW, Γ point, dipole correction) then relaxed it for up to 12 steps, towards 0.12 eV/Å. Atoms tagged 0 stayed where the potentials put them, and those tagged 2 moved as one body. The undoped stacks' and crystalline oxides' values were calculated beforehand in the DFT code, with the same PAW files. A threshold shift is the vacuum step of a blank, which is the same stack with a layer of HfO₂, less this stack's.", "check_against_measurements": "This method missed its check: for six elements, differences between mean shifts were 0.32 V off, where 0.25 was allowed and predicting no change gives 0.44. That supports a large change's direction, and not its size. The other quantities are unchecked. No measured shift was compared for V.", "limits": "There is no silicon channel, gate metal or fixed charge, and the layer was put at the interface by hand. The potentials have no explicit long-range electrostatics. PET-MAD's energies favour large dipoles more than r²SCAN's do, so it probably exaggerates differences between layers. The slab's free faces can set its gap. The melt's height is fixed by an assumed volume for each oxide, which the added thickness mostly repeats.", "note": "This is one small glass. Its step scatters from glass to glass by 0.6 to 1.2 V, depending on the layer, so only the mean of many is a prediction. A state's shares are as the DFT code divides it among the atoms, and another division would give other shares.", "zero_of_the_shifts": "The blank only adds HfO₂ to HfO₂, which should shift nothing, yet its vacuum step lies 0.26 ± 0.05 V from that of the stack with no layer, for an unknown cause. So the zero of these shifts is unsure by about that much, and those from the blank were mostly more negative than the measured ones.", "threshold_shift_of_all_cells_V": {"mean": -0.343, "standard_error": 0.073, "cells": 127, "mean_from_the_stack_with_no_layer": -0.077}, "r2SCAN": {"vacuum_step_hafnia_less_silica_eV": -0.265, "slab_gap_eV": 1.705, "highest_filled_state_shares": {"Si": 0.0, "O": 0.96, "Hf": 0.04, "V": 0.0, "La": 0.0}, "lowest_empty_state_shares": {"Si": 0.01, "O": 0.24, "Hf": 0.02, "V": 0.73, "La": 0.0}, "threshold_shift_V": -1.567, "largest_force_left_eV_per_angstrom": 0.115, "dopants": {"La": {"effective_coordination_number": 4.82, "oxygen_bond_angstrom": 2.414, "share_of_its_oxygens_on_Si": 0.55, "share_of_its_oxygens_on_Hf": 0.36}, "V": {"effective_coordination_number": 3.93, "oxygen_bond_angstrom": 1.722, "share_of_its_oxygens_on_Si": 0.17, "share_of_its_oxygens_on_Hf": 0.62}}, "Si_O_Si_bridges": 42, "oxygens_on_one_Si": 12, "O_O_bonds": 0}, "structure_from_the_learned_potentials": {"cell_angstrom": [10.5, 10.5, 30.0], "elements": "Si O O O O Si O Si O O O O O O O O Si O O O O Si Si O Si Si Si Si O O O O O O O O O Si O O O Si Si O O O Si O Si Si Si Si O O Si O O O O O O O Si Si O O Si Si O Si O O Hf O O O Hf O O Hf O Hf Hf Hf O O O Hf Hf Hf O O O O O O O O O O O Hf O Hf Hf O O O Hf Hf O Hf O Hf O O O O O Hf Hf O O O O O Hf O O O O Hf Hf O Hf O O O O O O O Hf Hf O O O V O O V V La La V O O O V O V O O O O O O O O O", "tags": "11111001100110100000000001110111011111111100100110011011011010110000000121211111112121121212121212212222112111111121222221222111221221112222122211111111111111111111111111", "positions_angstrom": [[0.14, 7.329, 15.768], [4.036, 6.415, 10.108], [7.432, 9.517, 12.544], [0.717, 8.855, 15.436], [2.383, 8.172, 11.077], [8.188, 0.898, 6.829], [1.486, 5.811, 5.18], [2.598, 9.751, 10.978], [8.896, 9.97, 15.394], [5.612, 6.841, 7.177], [10.018, 4.666, 8.439], [3.986, 2.343, 11.685], [9.749, 4.918, 16.76], [2.063, 1.444, 7.8], [8.841, 9.044, 10.401], [3.98, 1.221, 5.851], [5.26, 0.381, 6.422], [0.76, 6.857, 7.495], [5.217, 0.581, 8.023], [10.128, 4.132, 5.933], [8.543, 2.496, 7.156], [6.962, 6.324, 7.975], [1.515, 7.2, 6.089], [6.756, 0.891, 6.017], [4.861, 9.972, 9.131], [2.59, 6.562, 10.817], [10.291, 1.895, 11.025], [6.42, 2.001, 14.588], [9.312, 0.175, 5.855], [8.164, 4.495, 13.347], [5.131, 4.715, 11.613], [2.285, 5.787, 12.169], [3.102, 7.544, 6.303], [2.579, 2.287, 13.861], [3.982, 10.339, 10.391], [2.504, 0.122, 12.346], [6.287, 9.462, 9.733], [8.02, 3.087, 12.573], [1.458, 10.32, 9.994], [10.417, 1.708, 9.408], [6.414, 5.55, 9.309], [5.292, 3.21, 12.126], [1.259, 4.335, 5.893], [4.125, 8.691, 8.438], [1.46, 5.894, 9.788], [7.865, 5.227, 7.11], [2.407, 1.551, 6.17], [9.961, 9.141, 13.062], [10.241, 9.846, 14.518], [0.943, 5.465, 8.316], [9.067, 4.085, 7.188], [7.768, 9.154, 9.163], [2.923, 0.002, 15.852], [0.387, 9.993, 7.719], [8.901, 9.685, 11.91], [7.81, 1.914, 13.719], [1.448, 0.438, 5.474], [9.499, 0.672, 11.679], [5.478, 3.079, 13.748], [7.754, 7.709, 8.408], [9.366, 3.135, 11.577], [8.077, 10.421, 8.174], [5.498, 5.926, 10.61], [2.621, 1.748, 12.342], [0.643, 8.482, 5.537], [5.111, 9.277, 6.098], [0.287, 9.986, 6.096], [4.492, 8.036, 6.981], [2.027, 2.975, 5.436], [0.948, 0.635, 8.72], [1.867, 4.512, 7.397], [0.822, 2.26, 20.539], [8.473, 9.718, 23.281], [7.709, 3.168, 18.462], [4.592, 9.711, 24.768], [4.668, 2.603, 18.356], [4.489, 9.028, 19.676], [8.54, 9.831, 21.172], [6.609, 2.615, 16.089], [1.397, 8.053, 20.847], [10.231, 7.473, 19.979], [4.946, 0.903, 16.753], [0.638, 0.956, 24.378], [2.293, 9.041, 17.323], [7.358, 0.969, 22.998], [6.104, 3.375, 20.538], [5.619, 0.622, 14.902], [5.89, 0.964, 24.392], [9.675, 6.424, 18.319], [3.23, 6.202, 23.287], [6.212, 8.525, 20.295], [1.783, 9.704, 24.806], [0.88, 7.254, 17.236], [4.592, 6.205, 24.769], [2.507, 8.205, 19.155], [1.785, 6.201, 24.806], [9.13, 0.987, 18.675], [7.038, 6.217, 24.82], [1.787, 2.702, 24.805], [8.094, 6.159, 21.203], [4.642, 4.461, 22.804], [0.64, 7.954, 24.383], [4.638, 0.959, 22.806], [0.639, 4.454, 24.382], [3.463, 4.0, 17.25], [4.94, 5.286, 16.648], [4.595, 2.713, 24.761], [3.44, 7.628, 16.373], [2.246, 0.807, 20.353], [8.067, 8.052, 20.449], [2.435, 4.3, 18.909], [9.631, 0.989, 20.642], [0.069, 3.576, 14.464], [7.996, 4.4, 20.184], [9.885, 0.968, 22.794], [8.493, 8.424, 18.49], [9.89, 7.963, 22.799], [4.642, 7.954, 22.809], [9.842, 9.718, 24.753], [5.889, 4.464, 24.394], [8.476, 6.217, 23.287], [1.187, 2.087, 16.559], [7.36, 7.966, 23.002], [7.038, 2.715, 24.814], [7.035, 9.715, 24.811], [4.849, 0.652, 20.028], [1.36, 4.339, 20.523], [4.438, 9.646, 17.737], [2.112, 0.954, 22.99], [9.844, 6.212, 24.76], [8.64, 2.694, 21.119], [8.474, 2.718, 23.283], [3.228, 9.705, 23.289], [0.684, 10.092, 20.742], [7.794, 9.053, 16.776], [4.778, 7.086, 18.687], [9.887, 4.466, 22.798], [2.116, 7.952, 22.997], [7.36, 4.471, 23.003], [2.112, 4.453, 22.992], [3.328, 2.666, 20.951], [9.846, 2.714, 24.754], [5.891, 7.961, 24.396], [3.228, 2.706, 23.284], [2.064, 6.157, 21.144], [7.324, 7.045, 14.036], [2.196, 0.26, 18.502], [4.857, 2.366, 20.075], [6.338, 7.713, 16.451], [0.28, 6.405, 14.505], [4.86, 6.999, 17.046], [6.484, 8.006, 12.914], [0.245, 5.122, 12.7], [7.56, 5.33, 15.514], [2.07, 1.384, 15.302], [5.051, 8.354, 13.498], [1.831, 4.497, 16.2], [7.847, 5.783, 18.633], [8.148, 1.872, 17.536], [3.13, 9.552, 21.163], [0.285, 3.695, 16.073], [3.658, 2.368, 16.128], [9.058, 7.326, 16.267], [1.274, 2.323, 11.587], [6.325, 7.044, 11.417], [10.109, 4.791, 19.651], [9.276, 2.419, 16.438], [6.766, 2.793, 11.547], [0.655, 0.67, 14.436], [6.925, 0.345, 17.358]]}, "structure_after_r2SCAN": {"cell_angstrom": [10.5, 10.5, 30.0], "elements": "Si O O O O Si O Si O O O O O O O O Si O O O O Si Si O Si Si Si Si O O O O O O O O O Si O O O Si Si O O O Si O Si Si Si Si O O Si O O O O O O O Si Si O O Si Si O Si O O Hf O O O Hf O O Hf O Hf Hf Hf O O O Hf Hf Hf O O O O O O O O O O O Hf O Hf Hf O O O Hf Hf O Hf O Hf O O O O O Hf Hf O O O O O Hf O O O O Hf Hf O Hf O O O O O O O Hf Hf O O O V O O V V La La V O O O V O V O O O O O O O O O", "tags": "11111001100110100000000001110111011111111100100110011011011010110000000121211111112121121212121212212222112111111121222221222111221221112222122211111111111111111111111111", "positions_angstrom": [[0.033, 7.249, 15.692], [3.988, 6.377, 10.048], [7.371, 9.575, 12.486], [0.621, 8.78, 15.401], [2.393, 8.18, 11.047], [8.188, 0.898, 6.829], [1.486, 5.811, 5.18], [2.603, 9.762, 10.98], [8.818, 9.922, 15.368], [5.612, 6.841, 7.177], [10.018, 4.666, 8.439], [3.887, 2.41, 11.652], [9.582, 4.808, 16.655], [2.063, 1.444, 7.8], [8.83, 9.028, 10.391], [3.98, 1.221, 5.851], [5.26, 0.381, 6.422], [0.76, 6.857, 7.495], [5.217, 0.581, 8.023], [10.128, 4.132, 5.933], [8.543, 2.496, 7.156], [6.962, 6.324, 7.975], [1.515, 7.2, 6.089], [6.756, 0.891, 6.017], [4.861, 9.972, 9.131], [2.57, 6.566, 10.808], [10.238, 1.892, 10.991], [6.38, 2.017, 14.555], [9.312, 0.175, 5.855], [8.073, 4.507, 13.229], [5.116, 4.761, 11.621], [2.277, 5.795, 12.162], [3.102, 7.544, 6.303], [2.492, 2.291, 13.854], [3.987, 10.349, 10.391], [2.477, 0.148, 12.331], [6.286, 9.467, 9.722], [7.931, 3.087, 12.483], [1.47, 10.333, 9.988], [10.396, 1.702, 9.377], [6.403, 5.544, 9.298], [5.22, 3.235, 12.094], [1.259, 4.335, 5.893], [4.125, 8.691, 8.438], [1.43, 5.886, 9.794], [7.865, 5.227, 7.11], [2.407, 1.551, 6.17], [9.882, 9.1, 13.037], [10.168, 9.803, 14.498], [0.943, 5.465, 8.316], [9.067, 4.085, 7.188], [7.763, 9.153, 9.156], [2.852, -0.094, 15.802], [0.387, 9.993, 7.719], [8.861, 9.686, 11.892], [7.741, 1.914, 13.623], [1.448, 0.438, 5.474], [9.486, 0.658, 11.656], [5.423, 3.089, 13.707], [7.754, 7.709, 8.408], [9.276, 3.119, 11.484], [8.077, 10.421, 8.174], [5.457, 5.937, 10.572], [2.552, 1.775, 12.338], [0.643, 8.482, 5.537], [5.111, 9.277, 6.098], [0.287, 9.986, 6.096], [4.492, 8.036, 6.981], [2.027, 2.975, 5.436], [0.948, 0.635, 8.72], [1.867, 4.512, 7.397], [0.815, 2.116, 20.484], [8.508, 9.567, 23.2], [7.692, 3.067, 18.42], [4.627, 9.56, 24.686], [4.646, 2.489, 18.284], [4.426, 8.87, 19.576], [8.524, 9.674, 21.082], [6.676, 2.715, 15.985], [1.319, 7.906, 20.793], [10.166, 7.331, 19.896], [4.813, 0.774, 16.735], [0.674, 0.806, 24.297], [2.201, 8.911, 17.249], [7.393, 0.818, 22.916], [6.103, 3.187, 20.497], [5.572, 0.651, 14.897], [5.925, 0.813, 24.31], [9.602, 6.282, 18.249], [3.265, 6.051, 23.206], [6.154, 8.338, 20.149], [1.818, 9.553, 24.724], [0.768, 7.124, 17.151], [4.628, 6.055, 24.687], [2.4, 8.077, 19.069], [1.82, 6.05, 24.724], [9.045, 0.84, 18.609], [7.073, 6.067, 24.738], [1.823, 2.552, 24.723], [8.105, 6.025, 21.155], [4.678, 4.311, 22.722], [0.676, 7.804, 24.301], [4.674, 0.808, 22.725], [0.675, 4.303, 24.3], [3.384, 3.902, 17.216], [4.831, 5.197, 16.546], [4.631, 2.563, 24.679], [3.314, 7.497, 16.291], [2.242, 0.664, 20.314], [8.015, 7.902, 20.357], [2.396, 4.144, 18.902], [9.611, 0.839, 20.574], [-0.043, 3.489, 14.399], [7.969, 4.273, 20.163], [9.92, 0.818, 22.713], [8.453, 8.35, 18.398], [9.925, 7.812, 22.717], [4.678, 7.803, 22.728], [9.878, 9.567, 24.671], [5.924, 4.313, 24.312], [8.511, 6.067, 23.205], [1.117, 1.949, 16.548], [7.396, 7.815, 22.92], [7.074, 2.564, 24.732], [7.07, 9.564, 24.729], [4.848, 0.481, 19.895], [1.274, 4.2, 20.483], [4.395, 9.443, 17.616], [2.147, 0.803, 22.909], [9.879, 6.061, 24.678], [8.649, 2.556, 21.044], [8.509, 2.568, 23.201], [3.264, 9.554, 23.207], [0.668, 9.955, 20.644], [7.708, 8.958, 16.727], [4.627, 6.909, 18.617], [9.922, 4.315, 22.716], [2.151, 7.802, 22.916], [7.395, 4.32, 22.921], [2.147, 4.303, 22.91], [3.363, 2.494, 20.879], [9.881, 2.563, 24.673], [5.926, 7.81, 24.314], [3.263, 2.555, 23.202], [1.99, 6.017, 21.067], [7.107, 7.09, 13.954], [2.249, 0.139, 18.452], [4.864, 2.197, 19.997], [6.266, 7.584, 16.423], [0.199, 6.34, 14.421], [4.748, 6.901, 16.975], [6.36, 8.096, 12.822], [0.236, 5.055, 12.643], [7.396, 5.277, 15.404], [2.007, 1.316, 15.285], [4.909, 8.502, 13.329], [1.693, 4.348, 16.235], [7.773, 5.727, 18.649], [8.093, 1.766, 17.488], [3.117, 9.397, 21.085], [0.138, 3.574, 16.02], [3.584, 2.276, 16.09], [8.945, 7.251, 16.152], [1.202, 2.348, 11.575], [6.234, 7.117, 11.333], [10.054, 4.649, 19.552], [9.27, 2.264, 16.401], [6.666, 2.785, 11.47], [0.6, 0.604, 14.383], [6.831, 0.307, 17.275]]}, "run_times": ["melt and quench of 2 cells with the learned potential PET-MAD, 64 runs (170 atoms): 3,049 to 9,246 s each on 4 vCPUs (AMD EPYC).", "r²SCAN relaxation, 128 runs (170 atoms): 120 to 1,245 s each on 16 vCPUs (AMD EPYC, Intel Xeon).", "HSE06 single point, 4 runs (170 atoms): 857 to 1,393 s each on 16 vCPUs (AMD EPYC, Intel Xeon)."]}